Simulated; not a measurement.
{"title": "H• breaking the last Si–Ge back bond of (*Ge)SiH(OH)₂, from the Si side, on Ge(111), with one H on each top Ge atom", "sort": "a radical's attack on the last back bond", "process": "chemical etching, by neutral molecules or atoms in a vacuum, with no ions, light or solvent", "equation": "(*Ge)SiH(OH)₂ + H(g) → *Ge• + SiH₂(OH)₂(g)", "notation": "A star marks an atom that is bound to the rest of the solid, a dot a dangling bond, and (g) one molecule or atom in the gas.", "surface": "Ge(111), with one H on each top Ge atom. In place of one H, a further Si atom with H, OH and OH was bound to the surface.", "molecules": ["H, hydrogen atom"], "series": [{"series": "A radical breaks one of a surface atom's bonds (the etchant: H; the surface: Ge(111), with one H on each top Ge atom; the site: 1; the bond: to *Ge (a back bond); the atom's bonds to the solid: 1; the atom that the radical attacks: the reacting one; the added atom: Si)", "what_changes": "the atom's end groups", "here": "H(OH)₂"}], "method": {"slab": "The slab was cut from the bulk crystal, with 3 bilayers and an H-capped back. The lowest bilayer and its H are held. For this record DFT relaxed all but the 27 held atoms of the slab's 77 (Ge₅₄SiH₂₀O₂), in a periodic cell of 12.00 by 12.00 Å at 120° (1.25 nm²) that is 30 Å high.", "dft": "Plane-wave PAW DFT, with a cutoff of 540 eV (around which the plane waves fade out), a 2×2 mesh of k-points shifted from Γ by 0.5 and 0.5 of a step, Gaussian smearing of 0.01 eV and a dipole correction. Each gas is one molecule in a box, at the same cutoff. Structures were converged on r²SCAN+rVV10's own forces, to 0.03 eV/Å unless a doubt says otherwise, by our optimiser, in which a learned potential only chooses the next point. Each energy is then a single point with a search for lower electronic states, magnetic ones included. The values in HSE06-D3(BJ), rev-vdW-DF2 and RPBE are such single points on r²SCAN+rVV10's structures, and not those methods' own minima or saddles. RPBE has no dispersion term, so can put a state that dispersion binds, as it does a large adsorbed molecule, far too high.", "search": "Paths were searched with the potential PET-MAD (PET-MAD-S 1.6, learned from r²SCAN without spin), with D3(BJ) added. From 1 choice of reacting atoms it relaxed 80 poses with the bonds half made, tried to climb from 16 of them to saddles, and drove the bonds from 10 other starts, and found 10 paths, repeats included. The lowest paths, if any, were then tried in DFT. A lower path, or another reaction altogether, may exist. Any barrier between the gas and the path's start wasn't searched for in DFT. Beside those counts, a second search from 36 new starts, with another learned potential, offered DFT one further path. Paths that begin after some other reaction were refused. The lowest product was also sought by a second search, from new starts. The searches for paths gave DFT none of this step. In a further try DFT led the etchant to the bond along 5 open lines, which PET-MAD had helped to choose. On a line, one of the etchant's atoms was held near points 0.2 Å apart while the rest relaxed roughly, and was then let go. Saddles were sought freely from the humps of any line that ended as asked. Of 5 starts, 4 gave the step's new bonds with no other change, and 1 took the etchant to another atom or bond. On 1 line of the former, the saddle that was found led elsewhere. The path that is given came from that try.", "clusters": "A value “on a cluster” is the slab's in HSE06-D3(BJ), plus the named method's less HSE06-D3(BJ)'s on H13Ge4O2Si, which is cut from each structure around the reacting atoms, with H on its 9 cut bonds. A gas is its own cluster. Those runs are the DFT code's, all-electron and scalar-relativistic, with the functionals in x2c-TZVPPall with added diffuse functions, and with no counterpoise correction. CCSD(T) is on restricted Hartree–Fock orbitals, with a frozen core and frozen natural orbitals, in x2c-TZVPPall, and MP2 adds the step to x2c-QZVPPall with diffuse functions, without extrapolating. Whatever the cluster leaves out, such as most of a molecule's binding by dispersion, stays the hybrid's. As a test of the cut, the change from r²SCAN+rVV10 to HSE06-D3(BJ) in the reaction energy differs by 0.08 eV between cluster and slab, or 7% of that value.", "zero_point_terms": "They are harmonic, from the vibrations of 11 atoms at and around the reacting bonds, with all the others held.", "warnings": "The optimiser's points go through the program's interface for dynamics, which can warn of a trajectory's energy whenever the search jumps to an unrelated structure. A real change of electronic state at a given structure shows against its single point, and is then listed as a doubt."}, "known_errors": ["For five abstractions of H from silanes and germane by H or Br atoms in the gas, whose measured activation energies are 0.03 to 0.22 eV, r²SCAN+rVV10 and HSE06-D3(BJ) gave no barrier, and CCSD(T) on r²SCAN+rVV10's paths was 67% too low, so all missed our mark. The highest step of one atom's removal didn't predict the measured activation energies of eight whole etches of Si and SiO₂, and missed our mark. Three of those, all by halogens or their atoms, had a stage for which no path to a stable product was found, and the other five were off by 0.8 eV on average (about 80%).", "In a random 44 steps with a whole barrier, a harder search from another seed moved that by a mean 0.04 eV (3%), and lowered no highest saddle by over 0.05 eV, but in two it found only a barrier 0.3 or 0.5 eV (5 or 48%) higher. Of eight with a partial or stray path, it lowered one by 1.05 eV (75% of those barriers' mean). Of 11 with no barrier, it gave a saddle in one. ", "Energies are electronic ones, extrapolated to no smearing, with no zero-point, thermal or entropy terms and no spin–orbit coupling. They hold for this slab and coverage, and the slab's size wasn't varied for this case."], "doubts": ["Semilocal DFT spreads an unpaired electron too widely, which usually lowers a radical's barriers, and can remove them."], "reacting_bonds": {"mechanism_searched": "The radical binds to the reacting Si atom, and the bond parts. An attack on the bond's other atom is another step.", "site_and_mechanism": "directly", "bonds_to_form": ["Si72–H78"], "bonds_to_break": ["Si72–Ge46"]}, "outcome": "No barrier was found along this path. DFT followed it to the reacted state. It starts 0.08 eV below the reactants apart, with the gas's nearest atom 2.5 Å from one of the surface's. The etchant was led in along one line, and was let go 2.0 Å from the atom at which it was aimed. From any point to a later one the energy rose by no more than 0.01 eV. The step's largest rise is from the path's end to the products apart. A free etchant may well be drawn to another atom first.", "values": [{"quantity": "barrier from the path's start to its end", "definition": "No saddle was found, in r²SCAN+rVV10. The other methods didn't test that.", "eV": {"r²SCAN+rVV10": 0.0}}, {"quantity": "largest rise", "definition": "Each method's own largest rise from one state to a later one, between the reactants and the products, among the states that it calculated. In r²SCAN+rVV10 it's from the path's end to the products apart.", "eV": {"r²SCAN+rVV10": 0.3, "CCSD(T) on a cluster": 0.32, "HSE06-D3(BJ)": 0.38, "rev-vdW-DF2": 0.26, "RPBE": 0.0, "ωB97M-V on a cluster": 0.34}, "agreement": "The slab's 3 methods with dispersion span 0.12 eV, or 40% of r²SCAN+rVV10's value.", "zero_point_term_to_add_eV": {"r²SCAN+rVV10": -0.01}}, {"quantity": "reaction energy", "definition": "The energy of the products apart less that of the reactants apart. It's negative where the step releases energy. The surface after was relaxed from this path's end, and may not be in its lowest form.", "eV": {"r²SCAN+rVV10": -1.11, "CCSD(T) on a cluster": -1.05, "HSE06-D3(BJ)": -0.92, "rev-vdW-DF2": -1.29, "RPBE": -1.62, "ωB97M-V on a cluster": -1.1}, "agreement": "The slab's 3 methods with dispersion agree on the sign, and span 0.37 eV, or 33% of r²SCAN+rVV10's value. RPBE, without dispersion, has the same sign as r²SCAN+rVV10.", "zero_point_term_to_add_eV": {"r²SCAN+rVV10": 0.19}}, {"quantity": "reaction energy before anything leaves", "definition": "The energy of the path's end less that of the reactants apart.", "eV": {"r²SCAN+rVV10": -1.42, "CCSD(T) on a cluster": -1.37, "HSE06-D3(BJ)": -1.31, "rev-vdW-DF2": -1.55, "RPBE": -1.46, "ωB97M-V on a cluster": -1.43}, "agreement": "The slab's 3 methods with dispersion agree on the sign, and span 0.24 eV, or 17% of r²SCAN+rVV10's value. RPBE, without dispersion, has the same sign as r²SCAN+rVV10.", "zero_point_term_to_add_eV": {"r²SCAN+rVV10": 0.2}}, {"quantity": "desorption energy of what leaves", "definition": "The energy of the products apart less that of the path's end. It includes the surface's relaxation afterwards, and no barrier to it was searched for.", "eV": {"r²SCAN+rVV10": 0.3, "CCSD(T) on a cluster": 0.32, "HSE06-D3(BJ)": 0.38, "rev-vdW-DF2": 0.26, "RPBE": -0.16, "ωB97M-V on a cluster": 0.34}, "agreement": "The slab's 3 methods with dispersion agree on the sign, and span 0.12 eV, or 40% of r²SCAN+rVV10's value. RPBE, without dispersion, has the opposite sign to r²SCAN+rVV10.", "zero_point_term_to_add_eV": {"r²SCAN+rVV10": -0.01}}], "notes": ["A separate search over sites and conformers found no product of this equation alone that lies more than 0.05 eV below this path's."], "states": {"about": "All of these are r²SCAN+rVV10's, unless a key names another method. An atom's number is its place in the cell, and a bonded neighbour is any atom within about 1.3 times the sum of the covalent radii, which at a saddle can be a mere contact. Energies count from the surface before the step, with any arriving gas far away. Stiff vibrations are the harmonic ones above 1300 cm⁻¹, of the atoms around the reacting bonds alone. Bader's charges are left out where their basins were doubtful, and on a slab with covalent bonds between like atoms, where their signs can mislead. Löwdin's are on another scale, and are too positive by the electrons that their orbitals miss, as their mean shows. Atoms' moments are Hirshfeld's. A slab's gap and edges are those of the whole thin slab at its k-points, surface states and underside included, so they aren't the material's own. Those points omit Γ, so they can overstate even the slab's gap, and serve only to compare states. Where a molecule has no bound empty level, its LUMO is a state of its box. The dipole is the whole cell's, and is positive where its positive end is on top.", "in_order": [{"state": "the surface before the step", "is": "a minimum", "lengths_Å": {"Si72–Ge46": 2.39}, "stiff_vibrations_per_cm": [2215, 3791, 3801], "bonded_neighbours_Å": {"Ge46": "Si72 2.39, Ge39 2.44, Ge37 2.44, Ge40 2.45", "Si72": "H73 1.48, O74 1.63, O76 1.64, Ge46 2.39"}, "loewdin_charges_e": {"Ge46": -0.11, "Si72": 1.27, "mean of all atoms": 0.03}, "gap_eV": {"r²SCAN+rVV10": 1.48, "HSE06-D3(BJ)": 1.82}, "band_edges_from_the_vacuum_eV": {"r²SCAN+rVV10": {"highest_filled": -5.0, "lowest_empty": -3.53}, "HSE06-D3(BJ)": {"highest_filled": -5.2, "lowest_empty": -3.38}}, "dipole_e_Å": -0.21}, {"state": "the arriving gas", "is": "an atom of H", "bonded_neighbours_Å": {"H78": "none"}, "loewdin_charges_e": {"H78": 0.0, "mean of all atoms": 0.0}, "moments_muB": {"molecule": 1.0, "H78": 1.0}}, {"state": "the path's start", "is": "no minimum, but the outer end of the line along which the etchant was led", "energy_eV": -0.08, "lengths_Å": {"Si72–H78": 3.26, "Si72–Ge46": 2.39}}, {"state": "the path's end", "is": "a minimum", "energy_eV": -1.42, "lengths_Å": {"Si72–H78": 1.49, "Si72–Ge46": 3.64}, "stiff_vibrations_per_cm": [2172, 2258, 3791, 3814], "bonded_neighbours_Å": {"Ge46": "Ge39 2.43, Ge40 2.44, Ge37 2.44", "Si72": "H73 1.48, H78 1.49, O74 1.63, O76 1.65", "H78": "Si72 1.49"}, "loewdin_charges_e": {"Ge46": 0.0, "Si72": 1.33, "H78": -0.17, "mean of all atoms": 0.03}, "moments_muB": {"cell": 1.0, "Ge46": 0.48}, "gap_eV": {"r²SCAN+rVV10": 0.59, "HSE06-D3(BJ)": 0.93}, "dipole_e_Å": -0.28}, {"state": "the surface after the step", "is": "a minimum", "bonded_neighbours_Å": {"Ge46": "Ge39 2.44, Ge40 2.44, Ge37 2.44"}, "loewdin_charges_e": {"Ge46": 0.02, "mean of all atoms": 0.03}, "moments_muB": {"cell": 1.0, "Ge46": 0.55}, "gap_eV": {"r²SCAN+rVV10": 0.58, "HSE06-D3(BJ)": 0.92}, "band_edges_from_the_vacuum_eV": {"r²SCAN+rVV10": {"highest_filled": -4.7, "lowest_empty": -4.13}, "HSE06-D3(BJ)": {"highest_filled": -4.86, "lowest_empty": -3.94}}, "dipole_e_Å": -0.01}, {"state": "the leaving gas", "is": "a molecule of SiH₄O₂", "lengths_Å": {"Si72–H78": 1.49}, "stiff_vibrations_per_cm": [2195, 2288, 3891, 3892], "bonded_neighbours_Å": {"Si72": "H73 1.47, H78 1.49, O74 1.64, O76 1.64", "H78": "Si72 1.49"}, "loewdin_charges_e": {"Si72": 1.34, "H78": -0.16, "mean of all atoms": 0.05}, "homo_lumo_gap_eV": {"r²SCAN+rVV10": 7.28, "HSE06-D3(BJ)": 7.77}}]}, "structures": {"about": "Positions in Å of the reacting groups and the atoms that hold them, with the vacuum along +z. The minima and saddles are r²SCAN+rVV10's. The slab is periodic in its plane, so two bonded atoms may be printed a cell apart.", "the path's start": "Ge37 2.01 8.07 14.04; Ge39 4.00 4.62 14.06; Ge40 5.98 8.08 14.05; Ge46 4.00 6.92 14.89; Si72 4.06 6.99 17.27; H73 3.00 6.14 17.87; O74 5.46 6.36 17.83; H75 6.29 6.72 17.51; O76 3.95 8.55 17.76; H77 3.30 9.13 17.34; H78 4.05 3.87 18.22", "the path's end": "Ge37 2.01 8.07 14.07; Ge39 4.00 4.61 14.05; Ge40 6.00 8.09 14.06; Ge46 4.01 6.92 14.84; Si72 3.96 7.47 18.44; H73 3.90 7.63 19.90; O74 5.37 6.69 18.17; H75 5.59 6.49 17.26; O76 4.01 8.93 17.67; H77 3.18 9.32 17.38; H78 2.78 6.71 17.94"}, "run_times": ["relaxations with the learned potential PET-MAD and D3(BJ) (77 atoms): 69 s on 8 vCPUs (Intel Xeon).", "r²SCAN+rVV10 relaxation, with the learned potential PET-MAD choosing the steps, 12 runs (71 to 78 atoms): 99 to 2,179 s each on 16 vCPUs (AMD EPYC, Intel Xeon, Intel Xeon 6975P-C).", "r²SCAN+rVV10 single point, with a search for lower electronic states, 14 runs (71 to 78 atoms): 103 to 608 s each on 16 vCPUs (AMD EPYC, AMD EPYC 9755, Intel Xeon, Intel Xeon 6975P-C).", "search for the step's paths with the learned potential PET-MAD and D3(BJ), 2 runs (78 atoms): 671 to 707 s each on 16 vCPUs (AMD EPYC, Intel Xeon).", "starts for a second search with the learned potential PET-MAD and D3(BJ), 2 runs (78 atoms): 119 to 280 s each on 8 vCPUs (AMD EPYC, Intel Xeon).", "searches for saddles and their ends with a learned potential, and not DFT, 2 runs (78 atoms): 53 to 67 s each on one shared H100.", "single points on a second search's paths with the learned potential PET-MAD and D3(BJ), 2 runs (78 atoms): 52 to 89 s each on 4 vCPUs (AMD EPYC).", "r²SCAN+rVV10 relaxation of a molecule in the DFT code, with the learned potential PET-MAD choosing the steps, 4 runs (1 to 7 atoms): 41 to 45 s each on 8 vCPUs (AMD EPYC, AMD EPYC 9755, Intel Xeon).", "r²SCAN+rVV10 single point of a molecule in the DFT code, with a search for lower electronic states, 4 runs (1 to 7 atoms): 23 to 59 s each on 8 vCPUs (AMD EPYC, AMD EPYC 9755, Intel Xeon).", "r²SCAN+rVV10 search for saddles and their ends in the DFT code, with the learned potential PET-MAD choosing the steps, 2 runs (78 atoms): 7,715 to 25,771 s each on 16 vCPUs (AMD EPYC).", "search for the lowest product with the learned potential PET-MAD and D3(BJ), 2 runs (78 atoms): 111 to 364 s each on 16 vCPUs (AMD EPYC).", "first guesses at the step's saddles with the learned potential PET-MAD and D3(BJ) (78 atoms): 287 s on 16 vCPUs (AMD EPYC).", "relaxations with a learned potential, and not DFT (71 atoms): 5 s on one shared H100.", "checks of the proposed structures with the learned potential PET-MAD and D3(BJ) (78 atoms): 75 s on 8 vCPUs (AMD EPYC).", "rev-vdW-DF2 single point of a molecule in the DFT code, with a search for lower electronic states, 3 runs (1 to 7 atoms): 18 to 44 s each on 8 vCPUs (AMD EPYC, AMD EPYC 9755, Intel Xeon).", "RPBE single point of a molecule in the DFT code, with a search for lower electronic states, 3 runs (1 to 7 atoms): 11 to 71 s each on 8 vCPUs (AMD EPYC, AMD EPYC 9755, Intel Xeon).", "HSE06-D3(BJ) single point of a molecule in the DFT code, with a search for lower electronic states, 3 runs (1 to 7 atoms): 19 to 74 s each on 8 vCPUs (AMD EPYC, AMD EPYC 9755, Intel Xeon).", "rev-vdW-DF2 single point, with a search for lower electronic states, 4 runs (71 to 78 atoms): 100 to 253 s each on 16 vCPUs (AMD EPYC, Intel Xeon, Intel Xeon 6975P-C).", "RPBE single point, with a search for lower electronic states, 4 runs (71 to 78 atoms): 154 to 276 s each on 16 vCPUs (AMD EPYC 9755, Intel Xeon, Intel Xeon 6975P-C).", "HSE06-D3(BJ) single point, with a search for lower electronic states, 4 runs (71 to 78 atoms): 22 to 32 s each on one H100.", "r²SCAN+rVV10 force constants by finite differences in the DFT code, 7 runs (71 to 78 atoms): 981 to 7,123 s each on 16 vCPUs (AMD EPYC, AMD EPYC 9755, Intel Xeon, Intel Xeon 6975P-C, Intel Xeon Platinum 8488C).", "r²SCAN+rVV10 force constants by finite differences in the DFT code, 3 runs (1 to 7 atoms): 132 to 217 s each on 8 vCPUs (AMD EPYC, AMD EPYC 9755, Intel Xeon).", "search for open lines to the bond with the learned potential PET-MAD and D3(BJ) (78 atoms): 429 s on 16 vCPUs (AMD EPYC).", "r²SCAN+rVV10 search for a direct attack in the DFT code, with the learned potential PET-MAD choosing the steps, 5 runs (78 atoms): 667 to 14,415 s each on 16 vCPUs (AMD EPYC 9755, Intel Xeon 6975P-C).", "rev-vdW-DF2 single points on 3 structures in the DFT code, with a search for lower electronic states (78 atoms): 891 s on 16 vCPUs (Intel Xeon 6975P-C).", "RPBE single points on 3 structures in the DFT code, with a search for lower electronic states (78 atoms): 695 s on 16 vCPUs (AMD EPYC 9755).", "HSE06-D3(BJ) single points on 3 structures in the DFT code, with a search for lower electronic states (78 atoms): 69 s on one H100.", "single points of a molecule or a capped cluster in HSE06-D3(BJ), ωB97M-V, r²SCAN+rVV10, in a triple-zeta basis, in the DFT code, 6 runs (1 to 20 atoms): 4 to 59 s each on 8 vCPUs (AMD EPYC, AMD EPYC 9755).", "CCSD(T) of a molecule or a capped cluster in a triple-zeta basis, with MP2 in a quadruple-zeta one, in the DFT code, 3 runs (19 to 20 atoms): 85 to 420 s each on 32 vCPUs (AMD EPYC 9755).", "CCSD(T) of a molecule or a capped cluster in a triple-zeta basis, with MP2 in a quadruple-zeta one, in the DFT code, 2 runs (1 to 7 atoms): 3 to 11 s each on 8 vCPUs (AMD EPYC, AMD EPYC 9755).", "CCSD(T) of a molecule or a capped cluster in a triple-zeta basis, with MP2 in a quadruple-zeta one, in the DFT code (13 atoms): 166 s on 16 vCPUs (AMD EPYC 9755)."]}